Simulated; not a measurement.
{"formula": "Mn3Ti3S8", "space_group": "R-3m", "property": "Bader charges", "method": {"name": "r²SCAN, with Bader's analysis of the density", "program": "our DFT code", "known_error": "In our tests on over 100 crystals, our DFT code's and VASP's mean charges of an element differed by 0.01 e in the median, and by about 0.3 e at most, in perchlorates, where our DFT code's match a calculation with all the electrons."}, "notes": ["Sites are numbered by element in the order of the structure's list, and are given only where an element's atoms differ by 0.05 e or more.", "A Bader charge is not an oxidation state: in a salt it's usually smaller, and in an alloy it also counts how the atoms share the space.", "Our own script averages the atoms' charges, and gives any maximum of the density on a bond between two like atoms of a non-metal or metalloid to those atoms.", "Electrons between the atoms, as in an electride, count as an atom's unless the density has a maximum there.", "The remaining notes are on the crystal's structure and ground state.", "Without a U, r²SCAN can turn an insulating sulfide or selenide with moments into a metal, as r²SCAN did GaV₄S₈ in our tests, though most such metals had no gap in HSE06 either.", "r²SCAN can give a metal moments that are too large, or that the real one lacks, and can choose the wrong order."], "caution": "The crystal's structure or ground state is in some doubt; see the notes after the results.", "structure": {"cell": {"a": 7.191, "c": 18.092}, "sites": [["Mn", "3a", 0, 0, 0], ["Mn", "6c", 0, 0, 0.3754], ["Ti", "9d", 0.5, 0, 0.5], ["S", "6c", 0, 0, 0.243], ["S", "18h", 0.1568, 0.8432, 0.0886]], "relaxed_in": "r²SCAN", "starting_structure": "a calculated one from the Alexandria database"}, "values": {"mean_charges_e": {"Mn": 1.26, "Ti": 1.8, "S": -1.15}, "charges_of_unlike_sites_e": {"Mn1": 1.3, "Mn2": 1.24}, "mean_basin_volumes_Å3": {"Mn": 12.8, "Ti": 9.4, "S": 25.4}}, "ground_state": {"method": "r²SCAN", "program": "our DFT code", "energy_above_hull_meV_per_atom": 39, "magnetic_order": "ferrimagnetic", "kind_of_order_is_decided_in_this_method": false}, "notes_on_the_results": {"notes": ["The remaining notes are on the crystal's structure and ground state.", "The magnetic order is undecided, since the lowest states are too close to rank with confidence."]}, "run_times": {"this_property": ["Our DFT code, r²SCAN single point with Bader charges (14 atoms, 400 k-points, spin-polarised): 33 s on 16 vCPUs (Intel Xeon)."]}}